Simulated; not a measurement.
{"formula": "Pd(O2)F2", "space_group": "P-1", "property": "band gap", "method": {"name": "HSE06, without phonons or spin–orbit coupling, but for the values that name the coupling", "program": "dft", "known_error": "We have no test on such crystals, and in our tests on nine compounds of Pd, Pt or Ir without moments, none an oxide, fluoride or chloride, HSE06 missed the measured gap by 0.3 eV on average, either way."}, "notes": ["HSE06's band edges were sought on its k-mesh, at points where the ground state's bands lie at or near their edges, and where its own levels pointed to a narrower gap. So a place that symmetry doesn't fix is usually taken from those bands, and is only rough.", "Coordinates of k are in the reciprocal axes of the conventional cell."], "values": {"band_gap_eV": 2.16, "gap_type": "indirect", "valence_top_at": "near k = (−0.37, 0.17, 0.19)", "conduction_bottom_at": "near k = (0.38, 0.26, 0.13)", "least_direct_gap_eV": 2.21, "least_direct_gap_at": "near k = (0.41, 0.23, 0.13)", "band_gap_with_spin_orbit_eV": 2.16}, "structure": {"cell": {"a": 4.662, "b": 5.379, "c": 5.635, "alpha": 69.4, "beta": 87.44, "gamma": 68.46}, "sites": [["Pd", "2i", 0.0191, 0.1865, 0.1576], ["O", "2i", 0.1835, 0.6844, 0.5704], ["O", "2i", 0.3113, 0.8507, 0.4297], ["F", "2i", 0.2237, 0.0444, 0.8658], ["F", "2i", 0.2573, 0.4346, 0.1363]], "relaxed_in": "r²SCAN+rVV10", "starting_structure": "a calculated one from the Alexandria database"}, "ground_state": {"method": "r²SCAN+rVV10", "program": "dft", "energy_above_hull_meV_per_atom": 39, "band_gap_eV": 1.18, "magnetic_order": "none"}, "notes_on_the_results": {"notes": ["Spin–orbit coupling doesn't change the gap in r²SCAN on this structure, and so is taken not to change HSE06's."]}, "run_times": {"this_property": ["HSE06 single point with band energies (10 atoms, 140 k-points, bands at 9 k-points): 28 s on 16 vCPUs (AMD EPYC).", "r²SCAN single point (10 atoms, 80 k-points): 9 s on 4 vCPUs (AMD EPYC).", "r²SCAN single point (10 atoms, 336 k-points): 8 s on 16 vCPUs (AMD EPYC).", "r²SCAN single point with band energies (10 atoms, 80 k-points, bands at 276 k-points): 8 s on 16 vCPUs (AMD EPYC).", "r²SCAN single point with band energies, 2 runs (10 atoms, 80 k-points): 7 s (bands at 15 k-points) and 8 s (bands at 31 k-points) on 4 vCPUs (AMD EPYC).", "r²SCAN+SOC single point with band energies (10 atoms, 80 k-points, with a search for the band edges over many further k-points): 9 s on 16 vCPUs (AMD EPYC).", "Together these used 16 vCPU-minutes.", "Of these, the runs added for a study of the band edges with spin–orbit coupling (methods run: r²SCAN, r²SCAN+SOC) used 8.3 vCPU-minutes.", "A calculation may also rest on runs that weren't added for it."]}}